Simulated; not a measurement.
{"formula": "LiTa3O8", "space_group": "Pmma", "property": "relaxed structure and formation energy", "method": {"name": "r²SCAN", "program": "dft", "known_error": "On oxides and halides in our tests, it missed measured formation enthalpies by 0.07 eV per atom and volumes by 1% on average. Its competing phases and elements may have used any of our builds. Put on one zero, their energies agreed within 0.13 meV per atom in nine of ten, but about one magnetic run in fifty ended in another state."}, "notes": ["The values with spin–orbit coupling rest on a further run, with no atom moved. All the others leave it out.", "The hull is built from a list of measured and predicted phases of these elements, in the same method. Most of those were relaxed by a learned potential and then loosely by DFT, which in a few left the potential's cell as it was.", "In our tests the cohesive energies of 22 transition metals missed by 0.4 eV per atom on average, and a compound carries its elements' errors in proportion.", "A label such as Ta1 counts that element's sites, in the structure's order.", "The formation energy is relative to bcc Li, bcc Ta and O₂ molecules.", "The relaxed crystal is itself among the listed phases, one from the Materials Project.", "The gap in r²SCAN is typically 20 to 30% too narrow, by our tests."], "caution": "Some of these results are doubtful; see the notes after them.", "structure": {"cell": {"a": 16.938, "b": 3.885, "c": 8.965}, "sites": [["Li", "4i", 0.1359, 0, 0.154], ["Ta", "2f", 0.25, 0.5, 0.0427], ["Ta", "2f", 0.25, 0.5, 0.6792], ["Ta", "4j", 0.0588, 0.5, 0.813], ["Ta", "4j", 0.1308, 0.5, 0.3972], ["O", "2b", 0, 0.5, 0], ["O", "2e", 0.25, 0, 0.0612], ["O", "2e", 0.25, 0, 0.6817], ["O", "2f", 0.25, 0.5, 0.4486], ["O", "4i", 0.0649, 0, 0.8272], ["O", "4i", 0.1343, 0, 0.3731], ["O", "4j", 0.0227, 0.5, 0.3328], ["O", "4j", 0.1304, 0.5, 0.6128], ["O", "4j", 0.1605, 0.5, 0.1758], ["O", "4j", 0.1768, 0.5, 0.8676]], "relaxed_in": "r²SCAN", "before_relaxation": {"source": "a calculated one from the Materials Project", "space_group": "Pmma", "cell": {"a": 17.162, "b": 3.911, "c": 8.986}, "sites": [["Li", "4i", 0.1136, 0, 0.0656], ["Ta", "2f", 0.25, 0.5, 0.0541], ["Ta", "2f", 0.25, 0.5, 0.6879], ["Ta", "4j", 0.0593, 0.5, 0.808], ["Ta", "4j", 0.1325, 0.5, 0.397], ["O", "2b", 0, 0.5, 0], ["O", "2e", 0.25, 0, 0.06], ["O", "2e", 0.25, 0, 0.6931], ["O", "2f", 0.25, 0.5, 0.454], ["O", "4i", 0.0667, 0, 0.8426], ["O", "4i", 0.1321, 0, 0.3935], ["O", "4j", 0.0229, 0.5, 0.3305], ["O", "4j", 0.1309, 0.5, 0.6207], ["O", "4j", 0.1582, 0.5, 0.1789], ["O", "4j", 0.1764, 0.5, 0.8775]]}}, "values": {"formation_energy_eV_per_atom": -3.007, "energy_above_hull_meV_per_atom": 33, "cohesive_energy_eV_per_atom": 7.02, "band_gap_eV": 2.93, "gap_is_direct": false, "least_direct_gap_eV": 3.51, "density_g_per_cm3": 7.63, "volume_Å3_per_atom": 12.29, "magnetic_order": "none", "formation_energy_with_spin_orbit_eV_per_atom": -3.002, "band_gap_with_spin_orbit_eV": 2.88, "least_direct_gap_with_spin_orbit_eV": 3.46, "dimensions_of_bonding": 3, "is_polar": false, "nearest_neighbours_Å": {"Ta–O": 1.9, "Li–O": 1.96}, "neighbours": {"Li": "4 O (1 at 1.96, 2 at 2.00 and 1 at 2.10 Å) [LiO₄, all to one side, with angles of 81, 85, 114 and 153°]", "Ta1 and Ta4": "6 O at 1.92 to 2.07 Å [TaO₆ octahedron, angles 77 to 107°]", "Ta2": "7 O at 1.94 to 2.11 Å [TaO₇ pentagonal bipyramid]", "Ta3": "6 O at 1.90 to 2.17 Å [TaO₆ octahedron, uneven bonds, angles 70 to 107°]", "O1, O3 and O5": "2 Ta at 1.94 to 1.95 Å (170 to 180° apart)", "O2": "2 Ta at 1.95 Å and 2 Li at 2.10 Å", "O4, O8 and O10": "3 Ta at 1.93 to 2.17 Å", "O6": "2 Ta at 1.96 Å and 1 Li at 1.96 Å", "O7": "2 Ta at 1.90 and 1.92 Å (154° apart)", "O9": "2 Ta at 1.93 and 2.05 Å and 2 Li at 2.00 Å"}, "shortest_distances_of_other_pairs_Å": {"Li–Ta": 2.92, "Ta–Ta": 3.24, "Li–Li": 3.87}, "lowest_mixture_of_other_formulas": [{"formula": "Ta2O5", "space_group": "C2/c", "share_of_atoms": 0.583, "formation_energy_eV_per_atom": -3.09, "structure_is_by_analogy": true}, {"formula": "LiTaO3", "space_group": "R3c", "share_of_atoms": 0.417, "formation_energy_eV_per_atom": -2.946, "structure_is_from": "the Materials Project"}], "energy_above_that_mixture_meV_per_atom": 24}, "measured": ["Measured on LiTa3O8 (C2/c): volume 11.41 Å³/atom (diffraction)."], "notes_on_the_results": {"notes": ["DFT reaches this structure both by itself and after a learned potential has taken the relaxation's first steps. No distortion of lower symmetry was looked for, except any that an order of spins or orbitals brings, so the crystal may be unstable against one.", "The crystal's relaxation moved far from the starting structure.", "Through its 4 O, Li shares edges with 4 Ta, and corners with 3 Li (Li–O–Li 133 to 153°). Through its 6 to 7 O, each Ta shares edges with 0 to 4 Li and 1 to 5 Ta, and corners with 2 to 6 Ta.", "The crystal lies 33 meV per atom above another structure of this formula, one from the Materials Project in space group C2/c. That structure has a formation energy of −3.040 eV per atom and 11.5 Å³ per atom, and is listed with 24 atoms in its primitive cell. On its own mesh of k-points, that structure's gap is 4.0 eV in r²SCAN. The Materials Project or the COD lists a sample in that space group.", "No moments survive from a start with parallel spins.", "The band gap is indirect, from the zone-boundary point k = (0, 0.5, 0.5) to Γ. The least direct gap lies at Γ. Here k is in the reciprocal axes of the conventional cell."]}, "run_times": {"relaxation_and_ground_state": ["The learned potential PET-MAD, first guess at the structure, which DFT may not use (48 atoms): 14 s on 4 vCPUs (Intel Xeon).", "r²SCAN single point, 3 runs (48 atoms): from 12 s (16 k-points, spin-polarised) to 15 s (80 k-points) on 16 vCPUs (AMD EPYC), summing to 41 s.", "r²SCAN single point (48 atoms, 12 k-points): 20 s on 4 vCPUs (Intel Xeon).", "r²SCAN relaxation, 2 runs (48 atoms): 15 s (16 k-points, 7 steps) and 29 s (12 k-points, 10 steps) on 16 vCPUs.", "r²SCAN single point with band energies, 2 runs (48 atoms, 16 k-points): 18 s (bands at 43 k-points) and 21 s (bands at 15 k-points) on 16 vCPUs.", "r²SCAN+SOC single point with band energies (48 atoms, 12 k-points, bands at 12 k-points): 45 s on 16 vCPUs (AMD EPYC).", "Together these used 47 vCPU-minutes."]}}